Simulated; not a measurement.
{"film": "amorphous In–Zn oxide (In:Zn = 1:3)", "defect": "one H in an oxygen vacancy", "method": "Plane-wave PAW DFT in VASP 6.6.1, with the potentials In_d, Ga_d_GW, Zn, O and H, at 450 eV, in a periodic amorphous cell of about 72 metal atoms, made self-consistent at the one k-point (¼, ¼, ¼). Each run begins with a rough one in PBEsol, which in a charged cell gives a BRMIX warning, as it starts from neutral atoms. Every run is a single point at a structure that r²SCAN relaxed in our DFT code, in a cell that a learned potential had quenched. A defect's structure is a minimum from a search about one site. It needn't be the lowest there, nor its charge the stable one. The cell has one defect for about 100 O, and a uniform background cancels any charge. Its O are matched to the perfect film's by the least movement, which also names any vacant site, and a distance from the defect is from the nearest of that site and its H. r²SCAN and LAK are meta-GGAs, and HSE06 is a screened hybrid. A quadrupole coupling, as NMR sees it, is C_Q = eQV_zz/h, where V_zz is the largest principal value in size of the electric field gradient at the nucleus, with the atoms at rest and no spin. η is that tensor's asymmetry, from 0 to 1, and near 1 the sign of C_Q means little. Q is 2.85783 for ²H, −25.58 for ¹⁷O, 772 for ¹¹⁵In, 107 for ⁷¹Ga and 122 for ⁶⁷Zn, in mb (Pyykkö, Mol. Phys. 116, 1328, 2018), the last good to 8%. The cores are frozen, so their polarisation is left out. The atoms described are any H, any hydroxyl's O, the nearest metal to any H on metal and, where electrons are trapped, the nearby metal or pair of metals whose spheres gain most s electrons in r²SCAN. Beside an H, those must also match the metals that hold the electrons in our DFT code. If that leaves no O or no metal, the most changed one is added, which is that within 4 Å whose 1s level the defect moves most, up or down. In, Ga and Zn count as bonded to O within 2.65, 2.35 and 2.5 Å, and to H within 2.45, 2.2 and 2.25, and H to O within 1.3.", "film's_making": "The film is modelled by 7 cubic, periodic and stoichiometric cells of 153 atoms, with no surface and no hydrogen of their own. A learned potential cooled each from a melt, at 30 K/ps from 1,900 to 700 K, at no pressure. Most compositions were cooled more slowly, but those like this one then tend to crystallise. 3 more of this film's cells were dropped for beginning to crystallise. r²SCAN relaxed the cells to zero pressure, though a cube keeps a shear stress of about 1 GPa, and aged them: it put a vacancy (neutral, and +2) or a proton at each O, or a hydride beside each metal atom, relaxed, undid that and relaxed again, and kept any form that was over 0.04 eV lower with no O–O or metal–metal bond. A wider search can still find lower ones. A sputtered or ALD film isn't made so, and its structure may differ.", "known_errors": "Against PySCF's r²SCAN with all electrons in 11 small molecules, the gradients at In, Ga and Zn were on average 10 to 12% too small with the usual potentials, and 2 to 4% with semicore ones, which free the next s and p shells. With either they were about 4% too small at O, and 3% too large at H. In four cells of amorphous InGaZnO₄, semicore potentials raised In's by 10%, Ga's by 9% and Zn's by 4%. No value here is corrected for that. In five defects' cells with the usual potentials, a cutoff of 600 eV or four k-points moved an element's in r²SCAN by under 1% on average. No larger cell was tried, and no second code has repeated a film.", "lab_check": "Against seven measured couplings of Zn, Ga and O in crystalline oxides and hydroxides, r²SCAN's median miss was 20%, which misses our bar of 15%, LAK's 20% and HSE06's 18%. r²SCAN's were 20 to 26% too small at three Ga, 43% at the one Zn, and up to 17% too large at three O. With semicore potentials, which we tried afterwards, its median miss was 18%. We found none at In or H, or in a film.", "series": "Quadrupole couplings: single H atoms in oxygen vacancies in amorphous In–Zn oxide (In:Zn = 1:3)", "cell": {"name": "cell 2, site 130", "atoms_with_no_defect": "In18 Zn54 O81", "side_Å": 12.27, "film's_density_g/cm³": 6.03}, "charge": "+1", "hydrogen_is": "H on metal", "metals_about_the_vacant_site_in_the_perfect_film": "InZn3", "atoms_within_4_Å_of_the_defect_or_described_below,_by_their_numbers_in_this_cell,_xyz_in_Å": "the vacant site: 0.14 -0.54 0.33; H 152: 0.00 0.00 0.00; Zn 40: -1.67 -0.23 -0.58; In 13: 1.87 0.00 -0.33; Zn 26: 0.09 -0.25 2.28; Zn 19: 0.82 -2.75 0.00; O 131: -0.09 -2.46 1.76; O 116: 2.13 -0.40 1.93; O 88: -0.26 1.95 1.92; O 112: -1.19 0.03 -2.48; O 80: -2.03 -0.12 2.02; O 117: -2.08 -2.20 -0.50; O 106: 2.66 -1.95 -0.25; O 102: 0.73 -2.31 -2.00; O 127: 0.62 2.57 -1.66; In 14: -0.25 3.12 0.19; O 101: 2.12 0.18 -2.44; Zn 41: -1.14 -2.38 -2.28; Zn 69: -1.96 -3.17 1.31; O 97: -3.39 0.71 -0.72; O 118: 3.20 1.56 0.10; In 3: 0.37 1.18 -3.36; Zn 71: 3.18 -2.17 1.62; Zn 65: -2.06 1.90 2.68", "about_this_form": ["The film doesn't go back once this defect is undone, so its changes include a lasting rearrangement."], "nuclei": [{"nucleus": "²H of atom 152", "is": "an H on metal", "neighbours_(and_how_many_O_each_metal_has)": "Zn at 1.78 Å (3 O), In at 1.90 Å (4 O); nearest O at 2.74 and 2.75 Å", "C_Q_MHz": {"r²SCAN": 0.057, "LAK": 0.059, "HSE06": 0.06}, "η": {"r²SCAN": 0.2, "LAK": 0.21, "HSE06": 0.2}}, {"nucleus": "¹⁷O of atom 80", "is": "the most changed O within 4 Å", "neighbours_(and_how_many_O_each_metal_has)": "In at 2.04 Å (4 O), Zn at 2.13 Å (5 O), Zn at 2.14 Å (5 O), Zn at 2.15 Å (4 O)", "from_the_defect_Å": 2.78, "in_the_perfect_film": "In at 2.04 Å (5 O), Zn at 2.04 Å (4 O), Zn at 2.05 Å (5 O), Zn at 2.43 Å (5 O), Zn at 2.45 Å (5 O)", "moved_from_there_Å": 0.23, "in_the_perfect_film_in_r²SCAN": {"C_Q_MHz": -3.01, "η": 0.65}, "C_Q_MHz": {"r²SCAN": 3.07, "LAK": 2.93, "HSE06": 3.24}, "η": {"r²SCAN": 0.74, "LAK": 0.72, "HSE06": 0.78}}, {"nucleus": "⁶⁷Zn of atom 40", "is": "the nearest metal to an H on metal", "neighbours": "O at 1.96, 1.99 and 2.01 Å; H at 1.78 Å; nearest metal Zn at 2.80 Å", "from_the_defect_Å": 1.78, "in_the_perfect_film": "O at 1.95, 2.00, 2.04, 2.10 and 2.45 Å; nearest metal Zn at 2.85 Å", "moved_from_there_Å": 0.14, "in_the_perfect_film_in_r²SCAN": {"C_Q_MHz": -21.8, "η": 0.19}, "C_Q_MHz": {"r²SCAN": 14.6, "LAK": 14.8, "HSE06": 14.7}, "η": {"r²SCAN": 0.26, "LAK": 0.27, "HSE06": 0.28}}], "other_atoms_within_4_Å": {"columns": "the atom (and its neighbours), its distance from the defect in Å, C_Q in MHz in the perfect film in r²SCAN, the same here in r²SCAN, LAK and HSE06, and η here in r²SCAN", "rows": ["In 13 (4 O and 1 H, was 5 O) 1.90 -166 69 67 75 0.88", "Zn 26 (5 O) 1.97 27.2 16.0 16.5 16.2 0.58", "Zn 19 (4 O) 2.34 16.4 23.4 23.9 23.8 0.11", "O 131 (InZn3, was In2Zn2) 2.40 1.64 -1.29 -1.26 -1.37 0.27", "O 116 (InZn3) 2.56 1.64 -2.07 -2.08 -2.08 0.81", "O 88 (InZn3) 2.74 -2.66 -2.41 -2.23 -2.60 0.82", "O 112 (InZn3) 2.75 -3.22 4.13 3.86 4.32 0.78", "O 117 (Zn4) 2.89 -2.00 2.45 2.32 2.53 0.56", "O 106 (InZn3) 2.95 2.42 2.64 2.62 2.77 0.66", "O 102 (Zn4, was InZn3) 2.98 1.26 -2.88 -2.79 -2.93 0.64", "O 127 (In2Zn2) 3.12 -1.90 -1.74 -1.55 -1.95 0.90", "In 14 (5 O) 3.14 302 297 293 313 0.13", "O 101 (In2Zn2) 3.24 3.23 2.94 2.84 3.04 0.75", "Zn 41 (5 O) 3.44 -10.6 -14.3 -14.6 -14.8 0.64", "Zn 69 (4 O) 3.50 27.6 9.9 10.1 -10.1 0.99", "O 97 (Zn4) 3.54 3.53 3.34 3.26 3.43 0.94", "O 118 (InZn3) 3.56 4.43 4.22 4.02 4.38 0.38", "In 3 (6 O) 3.58 223 200 199 212 0.89", "Zn 71 (4 O) 3.69 44.8 30.1 30.8 30.3 0.35", "Zn 65 (5 O) 3.88 20.9 -22.3 -22.7 -23.0 0.52"]}, "run_times": ["r²SCAN ground state, with core levels and field gradients, in VASP, 2 runs (153 atoms): 330 to 438 s each on 16 vCPUs (AMD EPYC, Intel Xeon).", "LAK ground state, with core levels and field gradients, in VASP (153 atoms): 398 s on 16 vCPUs (AMD EPYC).", "HSE06 ground state, with core levels and field gradients, in VASP (153 atoms): 2,693 s on 16 vCPUs (AMD EPYC)."]}